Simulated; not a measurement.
{"property": "capture of carriers at a defect's level", "host": "monoclinic HfO₂", "formula": "HfO2", "space_group": "P2_1/c", "defect": "F on a site of O next to a vacancy of Hf", "symbol": "F_O–v_Hf", "level": "(-1/-2)", "lies_on": "site 2 of O's 2 kinds (3 Hf at a mean 2.08 Å in the crystal)", "method": "Every value is calculated by DFT, and not measured, in our plane-wave PAW DFT code. Each is under its method's name: the screened hybrid HSE06; DD-r²SCAN, which is r²SCAN with a share of 1/ε∞ = 0.22 of unscreened exact exchange; the middle-range hybrid HISS; or plain r²SCAN, whose gap is too narrow. The cell has 144 sites, on r²SCAN's lattice, with one mean-value k-point and smooth cutoffs centred on 510 eV (HSE06 and HISS) and 570 eV (DD-r²SCAN and r²SCAN). Each charge's start came from a search of many sites, shapes and spins in r²SCAN and HSE06, on an earlier build. HSE06 relaxed those starts. To find two states that a downhill path joins, one charge's structure is then given the other charge and relaxed. Each method relaxed both states at those spins, and followed each along the line through the minima, with closed shells kept unpolarised. Lower electronic states were searched for at both minima's structures, and not at the other points. The points take a looser SCF tolerance than the default, which moved a test's energy by under 0.2 meV. Where the carrier leaves its orbital on the defect, the difference of the two curves is extended as a straight line. Levels have Kumagai and Oba's correction (Phys. Rev. B 89, 195205), and count from that method's own band edges. The ions beyond the cell are added, as a second vibration that a point charge displaces, to the relaxation energies, Huang–Rhys factors, light, barriers and cross-sections. Cross-sections follow Alkauskas, Yan and Van de Walle (Phys. Rev. B 90, 075202), on each method's anharmonic curves. All take HSE06's electron–phonon coupling with the bands within 26 meV of the edge, uncorrected for the cell's charge, and a point charge's Sommerfeld factor at HSE06's harmonic mean mass. That analysis is by our own code. There is no spin–orbit coupling, dispersion term, vibrational entropy or narrowing of the gap by vibrations.", "lab_check": {"result": "This kind missed most of the marks that were set before it was compared with measurements. Only its levels passed. The figures are HSE06's, mostly for Si, Ge and GaN, and no gate oxide or silicon nitride was checked.", "levels": "Passed in HSE06 and DD-r²SCAN, and missed in the other two. 55 of 57 were found, and missed by 0.13 eV on average (10% of the gap), and by up to 0.67. DD-r²SCAN's missed by 0.13, HISS's by 0.18 and r²SCAN's by 0.28. Differences within a host missed by 0.14 eV, which is 90% of their mean size, though those over 0.2 eV had the right sign in 93% of pairs. The only three in oxides (Ga₂O₃ and ZnO) were all about 0.4 eV too shallow (34 to 71% of their depth). HSE06's gaps of GaN and AlN are 8% too narrow, and the other hybrids' 5 to 16% too wide. Oxides' gaps may be further off.", "relaxation_energies": "Missed. 20 were too large by 0.17 eV on average (53% of the measured mean), as an offset and not a factor, and the other hybrids' were larger still. In GaN about 0.07 eV of that comes from how the measured ones are defined. Changes within a host were good to 28%, and those over 0.1 eV had the right sign in 96% of pairs. Ten phonon energies were 37% too low, largely as they leave out the ions beyond the cell.", "light": "Missed. All 16 energies were too low, by 0.45 eV on average (17%; DD-r²SCAN's missed by 12% and HISS's by 11%) and by up to 1.3 in ZnO, though changes over 0.2 eV within a host all had the right sign. Ten widths in GaN were within 11% on average, but their order was unreliable.", "cross_sections": "Missed badly. 30 of 44 got a value. The 16 that release under three times their relaxation energy were off by a median factor of 10, and by up to 10⁵. The other 14 were off by a median factor of about 6,000, and by up to 10¹⁰ or more, nearly all too low, as were all 7 at attractive centres.", "barriers": "Missed. The cross-sections' own had a value for only 11, which missed by 0.02 eV on average, or as much as their size. Of the 16 classical barriers on the curves, 8 were under 0.1 eV, and the rest were 0.12 to 2.3 eV. So a high barrier or a small cross-section here doesn't show that the real capture is slow."}, "known_error": "A random sample, of 69 levels of 25 defects, was repeated in HSE06 in a cell about twice as large, at one k-point. In gaps over 2 eV the levels moved by 0.3% of the gap on average, the relaxation energies by 1.5% of their mean and the barriers by 5% of theirs. In narrower gaps those were 1.3%, 7% and 27%, the last mostly in a few cases. Cross-sections typically moved under twofold, but at worst by over 10⁵ (in Ge). By the later, fuller set of those repeats, about one in nine distances between the minima, and one in seven Huang–Rhys factors, moved by 10% or more. Searching 26 crossings in all coordinates changed their barriers by about 20% of their mean, and lowered 5 by over 0.1 eV. In a small cell, VASP's HSE06 repeated 172 sums of the two relaxation energies to 0.3% of their mean in the wider gaps, and to 0.5% in the narrower. In one more it ended in another electronic state, and was 55% higher. A barrier that rests on an extended curve is rough. Searching 61 defects again, with three times the random moves, found a lower state at 7 of their 183 stable charges (4%).", "definitions": "Q is the mass-weighted distance along the straight line from the higher charge's minimum (x = 0) to the lower's (x = 1). A charge's relaxation energy is its energy at the other's structure above its own minimum. Its phonon energy is from the cell's curvature along Q about that minimum, and its Huang–Rhys factor counts the phonons in its relaxation. A barrier on the curves is the least classical energy at which the two states meet, with the carrier at its band's edge. Tunnelling or a crossing off the line can make a real activation energy far lower, and a repulsive centre's field adds to it. Marcus's is (released − λ)²/4λ, for the mean relaxation energy λ, where the two are within twofold. A capture is inverted if it releases more than the final charge's relaxation energy. Light's energies are vertical ones, between the level and that band's edge. They're given where they lie in the gap and both charges keep the carrier on the defect, and don't show that it glows. A width is at half height, for a Gaussian. It takes one vibration along the line for all those in the cell, and so is narrower than they would give wherever soft and stiff ones both take part. A cross-section is for direct capture by many phonons alone, into one final structure, and is the coefficient over √(3kT/m), with the density-of-states mass. It leaves out capture through excited or hydrogen-like states, other vibrations, Auger capture and light, so a real one can be far larger. The carrier is taken to be in its band, though many oxides trap holes by themselves. A host's atom between the sites, with an empty site beside it, has sometimes just swung aside by about 1 Å, with its bonds whole. A small v is a vacancy.", "notes_with_values_in_HSE06_unless_they_name_another_method": ["In this host HSE06 traps a hole with no defect, about 0.11 eV from its band's edge. So a defect binds one only by as much as its level is deeper than that.", "Some of these results are doubtful; see the notes after them."], "band_gap_eV": {"HSE06": 5.72, "DD-r²SCAN": 6.58, "HISS": 6.58, "r²SCAN": 4.59}, "level_above_valence_band_eV": {"HSE06": 1.51, "DD-r²SCAN": 1.74, "HISS": 2.02, "r²SCAN": 0.51}, "distance_between_the_minima_u½Å": {"HSE06": 6.35, "DD-r²SCAN": 6.4, "HISS": 6.55, "r²SCAN": 6.28}, "longest_move_of_an_atom_Å": {"HSE06": 0.93, "DD-r²SCAN": 0.95, "HISS": 1.0, "r²SCAN": 0.88}, "part_of_each_relaxation_energy_from_ions_beyond_the_cell_eV": 0.28, "states": [{"charge": -1, "net_spin_μB": 0, "structure_in_HSE06": "One O lies between the sites, with 1 O at 1.45 Å and 3 Hf at 2.05 to 2.79 Å. One F lies on a 3-fold site of O, with 2 Hf at 2.06 to 2.17 Å and 2 O at 2.50 to 2.68 Å. A 7-fold site of Hf is empty, 3.18 Å from the O and 2.09 Å from the F. A 3-fold site of O is empty, 1.18 Å from the O and 2.81 Å from the F. The two empty sites are 2.05 Å apart. Those two atoms are 3.53 Å apart.", "relaxation_is_a_rough_one_from_an_extended_curve_in": "HSE06", "relaxation_energy_eV": {"HSE06": 2.43, "DD-r²SCAN": 2.55, "HISS": 3.17, "r²SCAN": 1.14}, "phonon_energy_meV": {"HSE06": 42, "DD-r²SCAN": 43, "HISS": 46, "r²SCAN": 38}, "Huang_Rhys_factor": {"HSE06": 55.0, "DD-r²SCAN": 56.0, "HISS": 66.0, "r²SCAN": 26.0}}, {"charge": -2, "net_spin_μB": 1, "structure_in_HSE06": "One F lies on a 3-fold site of O, with 2 Hf at 2.06 to 2.16 Å and 2 O at 2.50 to 2.67 Å. A 7-fold site of Hf is empty, 2.10 Å from the F.", "relaxation_energy_eV": {"HSE06": 4.53, "DD-r²SCAN": 4.72, "HISS": 5.03, "r²SCAN": 4.18}, "phonon_energy_meV": {"HSE06": 26, "DD-r²SCAN": 27, "HISS": 28, "r²SCAN": 25}, "Huang_Rhys_factor": {"HSE06": 170.0, "DD-r²SCAN": 170.0, "HISS": 170.0, "r²SCAN": 160.0}}], "electron_capture": {"reaction": "F_O–v_Hf(-1) + e⁻ → F_O–v_Hf(-2)", "centre": "repulsive", "energy_released_eV": {"HSE06": 4.21, "DD-r²SCAN": 4.84, "HISS": 4.56, "r²SCAN": 4.08}, "barrier_rests_on_an_extended_curve_in": "HSE06 and HISS", "barrier_on_the_curves_eV": {"HSE06": 0.01, "DD-r²SCAN": 0.0, "HISS": 0.02, "r²SCAN": 0.0}, "Marcus's_barrier_eV": {"HSE06": 0.04, "DD-r²SCAN": 0.1, "HISS": 0.01}, "emitted_light_eV": {"DD-r²SCAN": 0.12}, "no_cross_section": "No usable electron–phonon coupling was obtained."}, "hole_capture": {"reaction": "F_O–v_Hf(-2) + h⁺ → F_O–v_Hf(-1)", "centre": "attractive", "energy_released_eV": {"HSE06": 1.51, "DD-r²SCAN": 1.74, "HISS": 2.02, "r²SCAN": 0.51}, "Marcus's_barrier_eV": {"HSE06": 0.28, "DD-r²SCAN": 0.25, "HISS": 0.26}, "absorbed_light_that_frees_the_carrier_eV": {"DD-r²SCAN": 6.46}, "doubts_on_the_cross_section": "The coupling was taken at a minimum beyond the stretch over which the curves follow one orbital, so it may be another orbital's. An attractive centre often captures much faster through its hydrogen-like states.", "direct_multiphonon_cross_section_at_300_K_cm²": {"HSE06": 3.3e-18, "DD-r²SCAN": 2.1e-17, "HISS": 8.2e-19, "r²SCAN": 8e-19}, "its_range_among_the_hybrids_in_decades": 1.4, "in_HSE06": {"coupling_eV_per_u½Å": 0.0043, "coupling_taken_at": "F_O–v_Hf(-1)", "Sommerfeld_factor_at_300_K": 30.0, "coefficient_at_300_K_cm³_per_s": 2.2e-11, "cross_section_cm²": {"150 K": 7.6e-21, "450 K": 3.6e-17}, "its_activation_energy_near_300_K_eV": 0.18}}, "agreement_between_methods": {"the_level_lies": {"in the gap's lower half": "HSE06, DD-r²SCAN, HISS and r²SCAN"}, "the_lower_barrier_on_the_curves_is": {"the electron's": "HSE06, DD-r²SCAN, HISS and r²SCAN"}, "the_electron's_capture_is": {"not inverted": "HSE06, HISS and r²SCAN", "inverted": "DD-r²SCAN"}, "the_hole's_capture_is": {"not inverted": "HSE06, DD-r²SCAN, HISS and r²SCAN"}, "range_of_λ_among_the_hybrids_as_percent_of_its_mean": 17}, "atoms_in_HSE06": {"orbital_that_takes_the_carrier": "By Löwdin's projections at x = 0.5 and one k-point, which can make like atoms differ, it has 46% on O1 (mostly p) and 40% on O2 (mostly p), and 2% on the half of the atoms that is furthest from the defect.", "bonds_and_near_distances_that_change_most_Å_from_-1_to_-2": ["O1–O6 5.309 → 4.391", "O4–O1 4.168 → 3.359", "O1–O7 5.290 → 4.523", "O1–O2 1.450 → 2.206", "Hf1–O2 2.745 → 2.275", "O1–Hf5 2.789 → 3.180", "O11–Hf1 2.010 → 2.147", "Hf3–O2 2.405 → 2.283", "Hf3–O10 2.047 → 2.130"], "columns": "atom | place at x = 0, in Å from the defect's middle | move to x = 1, in Å | moments at x = 0 and 1, in μB | Bader charges likewise", "nearest_atoms": ["O1 | 1.36 -1.12 0.60 | -0.74 0.36 -0.42 | 0.00 0.75 | -0.73 -0.83", "F1 | -0.20 1.73 -0.78 | -0.04 0.06 0.03 | 0.00 0.00 | -0.79 -0.78", "O2 | 2.67 -1.18 1.22 | -0.13 -0.14 -0.11 | 0.00 0.18 | -0.75 -1.32", "Hf1 | 1.47 -2.64 -0.77 | 0.03 0.18 0.20 | 0.00 0.01 | 2.74 2.75", "Hf2 | 1.50 2.87 -0.47 | 0.00 0.00 0.00 | 0.00 0.00 | 2.78 2.78", "Hf3 | 0.85 -0.04 2.30 | 0.05 -0.09 -0.14 | 0.00 0.01 | 2.73 2.74", "Hf4 | -1.05 2.37 -2.67 | 0.00 0.00 0.00 | 0.00 0.00 | 2.79 2.78", "O3 | -0.71 0.94 1.93 | 0.01 -0.03 0.09 | 0.00 0.01 | -1.27 -1.28", "O4 | -2.17 -1.36 -1.60 | 0.01 0.00 0.00 | 0.00 0.00 | -1.34 -1.34", "O5 | -2.65 -1.45 1.22 | -0.01 0.00 0.00 | 0.00 0.00 | -1.34 -1.34", "O6 | -2.64 1.40 -1.81 | -0.01 0.00 -0.01 | 0.00 0.00 | -1.35 -1.35", "O7 | -3.22 1.49 1.09 | 0.01 -0.01 -0.01 | 0.00 0.00 | -1.35 -1.36", "O8 | 0.70 3.47 -2.34 | 0.00 0.00 -0.01 | 0.00 0.00 | -1.37 -1.37", "O9 | 2.09 1.39 0.95 | 0.02 0.01 0.00 | 0.00 0.00 | -1.41 -1.41", "Hf5 | 3.67 0.27 -0.10 | -0.04 -0.05 0.05 | 0.00 0.00 | 2.76 2.77", "Hf6 | 3.23 -2.84 2.61 | -0.02 0.06 -0.05 | 0.00 0.01 | 2.76 2.77", "O10 | 1.69 1.30 3.60 | -0.01 -0.02 -0.04 | 0.00 0.00 | -1.41 -1.41", "O11 | 2.59 -3.99 -1.75 | -0.04 0.05 0.04 | 0.00 0.00 | -1.40 -1.41"]}, "curves_in_HSE06": {"columns": "x | Q in u½Å | the cell's energy in eV above its own minimum, of F_O–v_Hf(-1) | of F_O–v_Hf(-2). Brackets mark a point that the curve leaves out, as one charge's electrons are changing their state there or before it, and a dash one that wasn't obtained.", "points": ["-0.44 | -2.82 | 2.635 | –", "-0.35 | -2.19 | 1.436 | –", "-0.24 | -1.54 | 0.635 | –", "-0.15 | -0.93 | 0.207 | (4.784)", "0.00 | 0.00 | 0.000 | (4.241)", "0.12 | 0.79 | 0.111 | 3.154", "0.25 | 1.59 | 0.381 | 2.166", "0.38 | 2.38 | 0.732 | 1.404", "0.50 | 3.18 | 1.102 | 0.848", "0.62 | 3.97 | 1.441 | 0.459", "0.75 | 4.77 | 1.713 | 0.200", "0.88 | 5.56 | 1.917 | 0.050", "1.00 | 6.35 | (2.081) | 0.000", "1.21 | 7.68 | (2.343) | 0.149", "1.42 | 9.01 | (2.747) | 0.585", "1.66 | 10.52 | – | 1.481", "1.84 | 11.71 | – | 2.646"]}, "host_crystal": {"primitive_cell_Å": ["5.1136 0.0000 -0.0068", "0.0000 5.1816 0.0000", "-0.8647 0.0000 5.2237"], "supercell_matrix": [[-1, 2, -1], [1, 2, 1], [2, -1, -1]], "nearest_image_Å": 12.4, "means_over_directions_in_r²SCAN": {"optical_permittivity": 4.55, "static_permittivity": 17.6, "mean_longitudinal_optical_phonon_meV": 83}, "masses_of_one_band_and_valley_in_HSE06": {"electron": {"density_of_states": 1.6, "harmonic_mean": 1.3}, "hole": {"density_of_states": 3.1, "harmonic_mean": 2.7}}}, "notes_on_the_results": {"notes_with_values_in_HSE06_unless_they_name_another_method": ["This F_O–v_Hf(-1) lies 0.42 eV above the lowest that was found at that charge, and so is metastable. The level between the two charges' lowest states is at 1.93 eV from the valence band's edge.", "At the other charge's structure F_O–v_Hf(-1) has a lower electronic state than the one whose values are given: by 1.23 eV in DD-r²SCAN (net spin 2 μB), 1.50 eV in HISS (net spin 2 μB) and 0.63 eV in r²SCAN (net spin 2 μB).", "F_O–v_Hf(-2) is never the lowest charge (a negative U), by at least 0.10 eV: -1 and -3 are equal at 1.84 eV from the valence band's edge.", "In HSE06 and HISS the carrier changes its orbital on the defect between the minima. The curves keep to one orbital, so barriers beyond that change are less sure.", "In HSE06, DD-r²SCAN, HISS and r²SCAN an atom moves by over 0.6 Å, so one straight vibration describes the change only roughly."]}, "run_times": ["HSE06 relaxation and search for lower electronic states in our DFT code, 4 runs (143 atoms): 30 to 62 s each on one H100.", "HSE06 in our DFT code: both charges' relaxations, the points of both curves, and the searches for lower electronic states (143 atoms): 351 s on one H100.", "HSE06 relaxation of the perfect supercell, and band edges in the primitive cell, in our DFT code (144 atoms): 19 s on one H200.", "HSE06 electron–phonon couplings with the band edges in our DFT code (143 atoms): 66 s on one H100.", "DD-r²SCAN in our DFT code: both charges' relaxations, the points of both curves, and the searches for lower electronic states (143 atoms): 478 s on one H100.", "DD-r²SCAN relaxation of the perfect supercell, and band edges in the primitive cell, in our DFT code (144 atoms): 26 s on one H200.", "HISS in our DFT code: both charges' relaxations, the points of both curves, and the searches for lower electronic states (143 atoms): 429 s on one H100.", "HISS relaxation of the perfect supercell, and band edges in the primitive cell, in our DFT code (144 atoms): 49 s on one H200.", "r²SCAN in our DFT code: both charges' relaxations, the points of both curves, and the searches for lower electronic states (143 atoms): 1,528 s on 32 vCPUs (Intel Xeon 6975P-C).", "r²SCAN relaxation of the perfect supercell, and band edges in the primitive cell, in our DFT code (144 atoms): 21 s on 32 vCPUs (AMD EPYC)."]}